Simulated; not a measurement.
{"formula": "La3Ag2In", "space_group": "P4/mmm", "property": "plasma frequency and Fermi velocity", "method": {"name": "r²SCAN", "program": "The DFT code and BoltzTraP2 26.3.1", "known_error": "In our tests on 28 metals, its plasma frequencies missed the measured ones by 13% in the median and were mostly too high, most of all in the magnets Fe and FeSn, at 1.7 and 2.6 times the measured."}, "notes": ["BoltzTraP2 interpolated the bands from 300 irreducible k-points. The sums over the Fermi surface are at 300 K, without spin–orbit coupling. The plasma frequency is Drude's, unscreened. All electrons are taken to have one mean free path λ, which isn't calculated. Correlations that make electrons heavier are left out."], "structure": {"cell": {"a": 3.828, "c": 11.806}, "sites": [["La", "1a", 0, 0, 0], ["La", "2g", 0, 0, 0.3235], ["Ag", "2h", 0.5, 0.5, 0.1596], ["In", "1d", 0.5, 0.5, 0.5]], "relaxed_in": "r²SCAN", "starting_structure": "a calculated one from the Alexandria database"}, "values": {"plasma_frequency_eV": 3.54, "rms_fermi_velocity_1e5_m_per_s": 4.11, "resistivity_times_mean_free_path_1e-16_ohm_m2": 18.3, "lowest_plasma_frequency_eV": 3.44, "highest_plasma_frequency_eV": 3.59, "resistivity_times_mean_free_path_along_best_axis_1e-16_ohm_m2": 17.9, "resistivity_times_mean_free_path_along_worst_axis_1e-16_ohm_m2": 19.1}, "ground_state": {"method": "r²SCAN", "program": "dft", "energy_above_hull_meV_per_atom": 17, "magnetic_order": "none"}, "notes_on_the_results": {"notes": ["The plasma frequency is 3.59 eV in the ab plane and 3.44 along c, with a root mean square of 3.54. On their own k-mesh, these sums have 0.82 states per eV and atom at the Fermi level.", "The resistivity times λ is 17.9 × 10⁻¹⁶ Ω m² in the ab plane and 19.1 along c, with a harmonic mean of 18.3."]}, "run_times": {"this_property": ["r²SCAN single point with band energies, 2 runs (6 atoms, 256 k-points): 15 s (bands at 56 k-points) and 19 s (bands at 126 k-points) on 4 vCPUs (AMD EPYC).", "r²SCAN single point with band energies, 3 runs (6 atoms, 256 k-points): from 9 s (bands at 300 k-points) to 11 s (bands at 320 k-points) on 16 vCPUs (AMD EPYC), summing to 31 s.", "BoltzTraP2, band interpolation and Boltzmann transport, 3 runs (6 atoms, 6 bands): from 4 s (56 irreducible k-points) to 6 s (300 irreducible k-points) on 4 vCPUs (Intel Xeon), summing to 15 s.", "Together these used 12 vCPU-minutes."]}}